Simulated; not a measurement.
{"property": "XPS core-level shifts at a defect", "host": "silicon", "formula": "Si", "space_group": "Fd-3m", "defect": "Ga on a site of Si next to Te on a site of Si", "symbol": "Ga_Si–Te_Si(+1)", "charge": 1, "series": ["Core-level shifts of Ga in silicon", "Core-level shifts of Te in silicon", "Core-level shifts of the host's atoms around a guest on a site of Si next to Te on a site of Si in silicon"], "method": "Every value is calculated by DFT, and not measured, in the plane-wave PAW program VASP 6.6.1. The cell has 216 sites, on a lattice from r²SCAN in our DFT code, with one mean-value k-point, a cutoff of 410 eV, a finer grid for the density than usual and the PAW files Ga_d_GW, Si_GW and Te_GW. The start is the lowest state of this charge in an earlier search of many sites, shapes and spins, in r²SCAN and HSE06. Its relaxation is in the meta-GGA r²SCAN, as a closed shell. That state's bonds, charges and core levels are used to choose at most three atoms, within 5.5 Å of the defect. On that structure, r²SCAN, the screened hybrid HSE06 and the GGA PBEsol give each one's binding energy as the difference of two total energies (ΔSCF), without and with a whole core hole. Its electron leaves the cell, the valence electrons relax, and the atoms and the other core electrons are held. The hole has no spin, and there is no spin–orbit coupling. Such an energy holds a constant of the PAW file, so only its shift is given, from a reference in the same supercell. Our own code aligns each cell with the perfect one by its far atoms' core levels, and takes out the potential of a charged defect's images, as Kumagai and Oba's point charges (Phys. Rev. B 89, 195205) in the crystal's calculated static permittivity. The warm-ups start from neutral atoms' density, which in a charged cell draws a harmless warning from VASP's mixer (BRMIX).", "definitions": "A positive shift is to a higher binding energy. It's that between two peaks of one sample, with one Fermi level, in the limit of few defects. A defect that moves the Fermi level also moves all the peaks together, which isn't counted. A charged defect's own potential is counted, with no screening by free carriers or by a nearby defect of the other sign. The initial-state part is from the Kohn–Sham core level in the ground state, and the screening part is the rest, which is negative where the electrons screen the hole better than at the reference. The final state is the one that an SCF with a closed shell reached, and there are no satellites, widths or intensities. Few atoms lie beside a dilute defect, so a shift doesn't show that its peak could be seen. A small v is a vacancy.", "lab_check": "This method missed its lab check, whose mark was a mean miss of 25%. On 36 shifts of a host's atom with one or two known bonds changed, r²SCAN's mean miss was 0.63 eV, or 56% of the measured shifts' mean size (59% in HSE06 and 52% in PBEsol). Of the 34 that were measured at 0.3 eV or more, it gave 33 the right sign and 1 almost no shift, but it gave the smaller shift of Si–H in silicon the wrong sign. All are lines of O, C, Si, Ge or As, so no metal's line was checked, and none was measured at a lone defect in a bulk crystal. They are of the same bond at a surface, at an interface or in a film, where its strain, screening and charge differ. Our shift was too large in 13 of the 14 where our defect was charged (mostly O–H), and too small in 15 of the 22 where it was neutral. On 6 shifts between two forms of a guest, mostly in heavily doped or implanted samples, r²SCAN's mean miss was 2.55 eV (89%), with every sign right. Most of that miss is from two shifts in SiO₂ between forms of opposite charge, which it made about 2.5 times too large.", "known_error": "In our tests in r²SCAN, a cell about twice as large moved 35 shifts at 16 charged defects by a mean 0.02 eV (1.5% of their mean size) and at most 0.08, and 12 shifts at 6 neutral ones by a mean 0.04 eV (6%) and at most 0.15, at a deep defect in silicon. A cutoff of 600 eV with harder PAW files for the light elements moved 20 shifts by a mean 0.01 eV (0.7%). Like atoms' core levels in the perfect cells differ by up to 0.04 eV, and mostly by under 0.01, so a shift of under 0.1 eV means little. Searching 61 defects again, with three times the random moves, found a lower state at 7 of their 183 stable charges (4%).", "notes": ["With one k-point, atoms that should be alike beside a deep defect in silicon can differ in their places and shifts, and the most shifted of them is the one given. ", "In our tests on a few gas molecules, the frozen core of this PAW file for Si made Si 2p shifts about 10% larger than all-electron ΔSCF's in PySCF with bonds to F or Cl, and about 20% with bonds to O."], "lines": [{"line": "Ga 2p", "atom": "Ga1", "which": "the defect's own Ga", "neighbours_in_r²SCAN": "3 Si at 2.36 Å and 1 Te at 2.72 Å", "against": "the line of Ga_Si(-1) in the same crystal", "shift_eV": {"r²SCAN": 1.24, "HSE06": 1.26, "PBEsol": 1.14}, "agreement_between_methods": "The three methods agree on the sign. They span 0.12 eV, or 10% of their mean size.", "parts_in_r²SCAN_eV": {"initial_state": 1.13, "screening": 0.11}, "alignment_and_images_included_in_r²SCAN_eV": 0.46, "reference_sites_in_r²SCAN": [{"neighbours": "4 Si at 2.38 Å"}]}, {"line": "Te 3d", "atom": "Te2", "which": "the defect's own Te", "neighbours_in_r²SCAN": "3 Si at 2.60 Å and 1 Ga at 2.72 Å", "against": "the line of Te_Si(+2) in the same crystal", "note": "With the hole in the reference the far atoms feel only part of the charge that they do of a hole in the perfect crystal (72% in PBEsol). So some charge may have fallen towards that hole, or another final state may lie close by, and this shift is less sure.", "shift_eV": {"r²SCAN": -0.59, "HSE06": -0.6, "PBEsol": -0.54}, "agreement_between_methods": "The three methods agree on the sign. They span 0.06 eV, or 10% of their mean size.", "parts_in_r²SCAN_eV": {"initial_state": -0.65, "screening": 0.06}, "alignment_and_images_included_in_r²SCAN_eV": -0.22, "reference_sites_in_r²SCAN": [{"neighbours": "4 Si at 2.62 to 2.63 Å"}]}, {"line": "Si 2p", "atom": "Si7", "which": "the Si whose bonds the defect changes most, or one of several such, which is on or near a site of its own, 2.6 Å from the nearest part of the defect", "neighbours_in_r²SCAN": "3 Si at 2.34 to 2.35 Å and 1 Te at 2.60 Å", "against": "the line of Si in the perfect crystal", "shift_eV": {"r²SCAN": 0.96, "HSE06": 1.01, "PBEsol": 0.87}, "agreement_between_methods": "The three methods agree on the sign. They span 0.14 eV, or 15% of their mean size.", "parts_in_r²SCAN_eV": {"initial_state": 1.01, "screening": -0.05}, "alignment_and_images_included_in_r²SCAN_eV": 0.24, "reference_sites_in_r²SCAN": [{"neighbours": "4 Si at 2.36 Å"}]}], "structure_in_r²SCAN": {"shape": "One Ga lies 0.35 Å from a 4-fold site of Si, with 3 Si at 2.36 Å and 1 Te at 2.72 Å. One Te lies on a 4-fold site of Si, with 3 Si at 2.60 Å and 1 Ga at 2.72 Å. Those two atoms are 2.72 Å apart.", "largest_force_eV_per_Å": 0.02, "triplet_above_the_closed_shell_at_this_structure_and_k_point_eV": 0.98, "nearest_and_most_shifted_atoms": {"columns": "atom, x, y and z (Å from the defect's middle), and initial-state shift (eV; Ga 2p, Si 2p and Te 3d) from its own site in the perfect crystal, or for one of the defect's own atoms from its reference", "rows": ["Ga1 -0.785 0.782 0.785 +1.13", "Te2 0.785 -0.781 -0.785 -0.65", "Si3 0.832 2.000 2.003 -0.06", "Si4 -2.003 2.000 -0.832 -0.06", "Si5 -2.003 -0.838 2.003 -0.05", "Si6 2.281 -2.285 0.713 +1.01", "Si7 -0.713 -2.286 -2.280 +1.01", "Si8 2.287 0.714 -2.287 +0.99", "Si9 -3.330 0.571 3.331 +0.13", "Si10 -3.331 3.330 0.572 +0.13", "Si11 -0.572 3.331 3.332 +0.13", "Si12 -3.339 -2.150 0.598 +0.21", "Si13 -0.598 -2.150 3.339 +0.21", "Si14 2.148 0.597 3.338 +0.20", "Si15 -3.338 0.596 -2.148 +0.20", "Si16 -0.597 3.336 -2.147 +0.21", "Si17 0.750 1.983 -3.532 +0.38", "Si18 3.532 1.983 -0.750 +0.38", "Si19 3.547 -0.801 -3.547 +0.38", "Si20 0.800 -3.547 -3.545 +0.38", "Si21 3.545 -3.547 -0.800 +0.38"]}, "references": {"Ga_Si(-1)": "One Ga lies on a 4-fold site of Si, with 4 Si at 2.38 Å.", "Te_Si(+2)": "One Te lies on a 4-fold site of Si, with 4 Si at 2.62 to 2.63 Å."}, "primitive_cell_Å": ["0.0000 2.7221 -2.7221", "-2.7221 -2.7221 0.0000", "0.0000 2.7221 2.7221"], "supercell_matrix": [[-3, -6, -3], [-3, 0, 3], [-3, 0, -3]], "nearest_image_Å": 16.3}, "run_times": ["r²SCAN relaxation in VASP, with core levels and a triplet's single point, 3 runs (216 atoms): 1,329 to 1,546 s each on 16 vCPUs (AMD EPYC).", "r²SCAN relaxation of the perfect cell in VASP, with core levels (216 atoms): 643 s on 16 vCPUs (AMD EPYC).", "r²SCAN single point in VASP, and its Bader charges in critic2 (216 atoms): 1,472 s on 16 vCPUs (AMD EPYC).", "r²SCAN single points without a core hole and with each, in VASP, from a semilocal warm-up, 4 runs (216 atoms): 589 to 1,883 s each on 16 vCPUs (AMD EPYC, Intel Xeon).", "HSE06 single point without a core hole, in VASP, from a semilocal warm-up, 4 runs (216 atoms): 1,165 to 1,440 s each on 16 vCPUs (AMD EPYC, Intel Xeon).", "HSE06 single point with a core hole, in VASP, from a semilocal warm-up, 6 runs (216 atoms): 1,062 to 2,173 s each on 16 vCPUs (AMD EPYC, Intel Xeon).", "PBEsol single points without a core hole and with each, in VASP, from a semilocal warm-up, 4 runs (216 atoms): 281 to 1,135 s each on 16 vCPUs (AMD EPYC, Intel Xeon).", "PBEsol single point without a core hole, in VASP, from a semilocal warm-up (216 atoms): 143 s on 16 vCPUs (Intel Xeon)."]}